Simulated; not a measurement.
{"formula": "RbTcH2Cl8", "space_group": "P-1", "property": "magnetic ordering temperature, exchange couplings and magnons", "method": {"name": "r²SCAN linear response, with a classical Monte Carlo", "program": "The DFT code and UppASD 6.0.2"}, "notes": ["These values belong to the calculated collinear order, which may well not be the real one, and another order would have others.", "The spins are turned slightly, with all the electrons free to relax, and the energy is mapped on E = −Σ J e·e over pairs of unit vectors, so a positive J favours parallel spins.", "The Curie–Weiss temperature is much rougher than an ordering temperature, and can have the wrong sign where couplings compete.", "A coupling's neighbours are the number of such pairs that an atom of its first site has, on average.", "The remaining notes are on the crystal's structure and ground state.", "Without a U, r²SCAN+rVV10 can turn an insulating oxide or halide with moments into a metal.", "r²SCAN+rVV10 can give a metal moments that are too large, or that the real one lacks, and can choose the wrong order."], "caution": "Some of these results are doubtful; see the notes after them.", "values": {"curie_temperature_K": 107, "mean_field_temperature_K": 199, "curie_weiss_temperature_K": 199, "model_keeps_the_order": true, "magnon_bandwidth_meV": 96, "spin_wave_stiffness_meV_Å2": 155, "exchange_stiffness_pJ_per_m": 0.42, "mean_spins_with_what_they_induce_μB": {"Tc": 2.0}, "chief_couplings": [{"pair": "Tc–Tc", "distance_Å": 5.96, "neighbours": 2, "J_meV": 14.2}, {"pair": "Tc–Tc", "distance_Å": 5.99, "neighbours": 2, "J_meV": 9.7}, {"pair": "Tc–Tc", "distance_Å": 7.54, "neighbours": 2, "J_meV": 1.4}, {"pair": "Tc–Tc", "distance_Å": 8.89, "neighbours": 2, "J_meV": 0.21}]}, "structure": {"cell": {"a": 5.989, "b": 5.964, "c": 8.885, "alpha": 76.62, "beta": 77.41, "gamma": 78.23}, "sites": [["Rb", "1a", 0, 0, 0], ["Tc", "1b", 0, 0, 0.5], ["H", "2i", 0.4717, 0.705, 0.2733], ["Cl", "2i", 0.0814, 0.2588, 0.6294], ["Cl", "2i", 0.1625, 0.2173, 0.2613], ["Cl", "2i", 0.3584, 0.7731, 0.5218], ["Cl", "2i", 0.5309, 0.6894, 0.1253]], "relaxed_in": "r²SCAN+rVV10", "starting_structure": "a calculated one from the Alexandria database"}, "ground_state": {"method": "r²SCAN+rVV10", "program": "dft", "energy_above_hull_meV_per_atom": 52, "magnetic_order": "ferromagnetic", "kind_of_order_is_decided_in_this_method": false}, "notes_on_the_results": {"notes": ["An oxide or a halide without a gap is often a false metal, whose couplings can be far from the real crystal's.", "In this calculation it is a metal.", "All of one atom's couplings add up to: Tc +51.3 meV. The model fades them out between 12 and 24 Å, and each sum is of the faded ones, though the chief couplings are given whole.", "In the model this order is stable against every small turn, so no spiral, canting or other order lies lower.", "In one direction its order has next to no stiffness, since its layers or chains are hardly coupled or since couplings cancel, and a lone layer or chain of such spins never quite orders. So the Monte Carlo's figure is only an estimate: the temperature at which the order spreads across the finite sample that was simulated, or across one of its layers. Whether and where the real crystal orders would depend on its anisotropy and on quantum fluctuations, which are left out.", "The magnons are from linear spin-wave theory without anisotropy. Their stiffness is the geometric mean of three principal values that run from 16 to 540 meV Å². The higher magnons would be broadened by the electrons' spin flips.", "The response is on a k-mesh of 396 points, with a smearing of 0.1 eV. The DFT code warned that this smearing is too wide for a gap on that mesh, so the couplings may be far from those at 0 K.", "A metal's distant couplings converge slowly. In our test on 142 metals of up to 16 atoms, by the force theorem, a k-mesh 1.5 times as fine, with the couplings faded out by 36 Å, changed the mean-field temperature by a median 1%. It changed those stiffnesses and magnon speeds that we would give as values by a median 3%, and one in ten by over 14%, and it reversed the order's stability against small turns in 9 of the metals.", "The remaining notes are on the crystal's structure and ground state.", "The magnetic order is undecided, since the lowest states are too close to rank with confidence."]}, "run_times": {"this_property": ["r²SCAN single point (12 atoms, 64 k-points, spin-polarised, light settings): 10 s on 16 vCPUs (Intel Xeon).", "r²SCAN single point with exchange couplings (12 atoms, 396 k-points, spin-polarised): 7.2 min on 8 vCPUs (Intel Xeon).", "UppASD, classical Heisenberg Monte Carlo temperature scan with the model's ground state and spin waves (1 spin and 102 couplings per cell, supercells of some thousands of spins): 1.9 min on 2 vCPUs (AMD EPYC).", "Together these used 64 vCPU-minutes."]}}